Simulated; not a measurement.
{"formula": "BaYCuTe2Se", "space_group": "Cmcm", "property": "point defect", "of": {"defect": "N on Se's site"}, "method": {"name": "r²SCAN+rVV10 supercell at one k-point, searched from several starting structures in PBEsol, corrected for its size, and set against HSE06's band edges", "program": "VASP 6.6.1, with our DFT code for the band edges and the permittivity, and pydefect 0.10.1 for the correction", "known_error": "Twenty-four acceptors' levels were 0.26 eV from measured ones on average, and mostly too deep; formation energies were 0.5 eV off for Schottky and Frenkel pairs, nearly all in halides, and a like calculation of neutral oxygen vacancies was 0.8 eV off."}, "notes": ["Charges from +1 to −1 were calculated, in a supercell of 48 atoms whose images lie 9.8 Å apart. There, at one mean-value k-point, away from Γ, VASP relaxed eleven defect structures with PBEsol, and then, with r²SCAN+rVV10, the best at each charge that the defect held. A relaxation stops, often at its first step in the second functional, once it is predicted to gain under 4 meV more in the first or 8 meV in the second, and that gain is counted. One that runs out of steps may have up to 50 meV left. The size correction (after Kumagai and Oba) uses a static permittivity of 13.5 to 15.3 by axis.", "N₂ is taken as no richer than at 1000 K and 1 bar, and all else is at 0 K.", "Only the nearest neighbours are listed, so longer bonds may be left out.", "The remaining notes are on the crystal's structure and ground state.", "r²SCAN+rVV10 puts Cu's and Ag's filled d levels too high, so such a compound's gap is typically 0.6 to 1.1 eV too narrow, and can close.", "With spin–orbit coupling a gap in r²SCAN+rVV10 is usually too narrow, so it needn't be nearer the real one than the gap without."], "caution": "Some of these results are doubtful; see the notes after them.", "structure": {"cell": {"a": 4.327, "b": 14.663, "c": 10.849}, "sites": [["Ba", "4c", 0, 0.2693, 0.25], ["Y", "4a", 0, 0, 0], ["Cu", "4c", 0, 0.5293, 0.25], ["Te", "8f", 0, 0.3595, 0.5609], ["Se", "4c", 0, 0.9383, 0.25]], "relaxed_in": "r²SCAN+rVV10", "starting_structure": "a calculated one from the Open Quantum Materials Database"}, "values": {"host_band_gap_eV": 1.27, "stable_charges": [0, -1], "transition_levels": [{"charges": "0/-1", "above_valence_band_eV": 0.03, "below_conduction_band_eV": 1.24, "kind": "shallow acceptor"}], "formation_energy_with_fermi_level_at_valence_band_top_eV": {"0": 3.1, "-1": 3.13}, "formation_energy_with_fermi_level_in_mid_gap_eV": 2.49, "growth_for_these_energies": {"favours_the_defect": "most", "chemical_potentials_from_elements_at_0_K_eV": {"N": -1.03, "Se": -1.08}, "in_equilibrium_with": ["elemental Cu", "N₂ gas at 1000 K and 1 bar", "solid BaYCuTe₃ from the Materials Project", "solid BaTe from the Materials Project", "solid BaY₂Se₄ from the Materials Project"]}}, "ground_state": {"method": "r²SCAN+rVV10", "program": "our DFT code", "energy_above_hull_meV_per_atom": 0, "magnetic_order": "none"}, "notes_on_the_results": {"notes": ["Aligned by the mean electrostatic potential, HSE06's valence-band top lies 0.40 eV below r²SCAN+rVV10's, and its conduction-band bottom 0.06 eV above r²SCAN+rVV10's, whose gap is 0.80 eV with the supercell's settings. These values leave out spin–orbit coupling, which narrows the ground state's gap by 0.14 eV. Unless it is said below, a deep level stays put while those edges move, so its depth changes by that edge's shift.", "The level (0/−1) is shallow: no deeper state of its hole was found by a search that began in PBEsol, and a hydrogen-like model with a calculated band mass of 0.46 free-electron masses binds it by roughly 0.03 eV.", "At a charge of −1, it has 1 Cu at 2.10 Å, 2 Y at 2.18 Å and 1 Ba at 2.84 Å, where Se had 2 Cu at 2.54 Å, 2 Y at 2.86 Å and 2 Ba at 3.29 Å (of which 1 Ba is now 3.53 Å away and 1 Cu is now 3.63 Å away), and lies 0.4 Å off the site, and one Cu atom has moved 0.8 Å away from the defect's site.", "With the Fermi level at the valence-band top, the formation energy is 5.15 eV at a charge of +1. By these runs that charge is never stable, and in a larger cell the defect may not keep it."]}, "run_times": {"this_property": ["Our DFT code, r²SCAN single point, 2 runs (12 atoms): 13 s (48 k-points) and 18 s (120 k-points) on 4 vCPUs (AMD EPYC).", "Our DFT code, r²SCAN single point with band energies (12 atoms, 80 k-points, bands at 71 k-points): 13 s on 16 vCPUs (AMD EPYC).", "Our DFT code, r²SCAN single point with band energies (12 atoms, 80 k-points, bands at 15 k-points): 19 s on 4 vCPUs (AMD EPYC).", "Our DFT code, HSE06 single point with band energies (12 atoms, 60 k-points, bands at 2 k-points): 3.5 min on 16 vCPUs (Intel Xeon).", "Our DFT code, HSE06 single point (12 atoms, 60 k-points): 2.0 min on 16 vCPUs (Intel Xeon).", "Our DFT code, r²SCAN single point with band energies (12 atoms, 81 k-points, bands at 4 k-points): 17 s on 4 vCPUs (Intel Xeon).", "Our DFT code, r²SCAN DFPT Γ-point phonons, permittivity and Born charges with their ground state (12 atoms, 80 k-points, 240-point k-mesh for the density and further k-points of its own for the field's response): 2.9 min on 16 vCPUs (Intel Xeon).", "pydefect, finite-size charge corrections, 10 runs: 2 to 3 s each on 4 vCPUs (AMD EPYC), summing to 28 s.", "Its runs, timed or not, include those on the perfect crystal, and any on an element, but not those behind its hull of competing phases."]}}